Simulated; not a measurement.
{"formula": "NaCdCrCl6", "space_group": "P-31c", "property": "refractive index and optical absorption", "method": {"name": "r²SCAN+U+rVV10 by independent particles, moved to HSE06's gap, without excitons, local fields, phonons or spin–orbit coupling", "program": "dft", "known_error": "We have no test on magnets, and in our tests on 54 other crystals with direct gaps over 1.2 eV, it missed the refractive index measured below the gap by 3% on average."}, "notes": ["In a magnet one shift for all transitions is crude, and those within an ion's own shell, which colour many such crystals, are missing.", "The onsets share the error of HSE06's gap. In our tests on 44 magnetic insulators of 3d metals, HSE06 missed the measured gap, mostly an edge of absorption, by 0.7 eV on average, and was usually too wide.", "The remaining notes are on the crystal's structure and ground state.", "In our tests on five chlorides and bromides, the gap in r²SCAN with a U was up to 1.5 eV too narrow.", "r²SCAN+U+rVV10 can choose the wrong magnetic order, or give one to a crystal that really has none."], "caution": "Some of these results are doubtful; see the notes after them.", "values": {"refractive_index_at_long_wavelengths": 1.83, "electronic_permittivity": 3.34, "refractive_index_at_589_nm": 1.87, "refractive_index_at_589_nm_by_polarisation": {"across c": 1.88, "along c": 1.85}, "birefringence_at_long_wavelengths": 0.03, "birefringence_at_589_nm": 0.033, "abbe_number": 28, "onset_of_direct_absorption_at_1_per_μm_eV": 4.21, "onset_above_band_gap_eV": 0.12, "onset_of_direct_absorption_at_10_per_μm_eV": 4.81, "direct_absorption_at_589_nm_per_μm": 0, "efficiency_of_an_ideal_solar_cell_0.5_μm_thick_by_direct_absorption_percent": 0.0}, "structure": {"cell": {"a": 6.426, "c": 11.796}, "sites": [["Na", "2b", 0, 0, 0], ["Cd", "2c", "1/3", "2/3", 0.25], ["Cr", "2d", "2/3", "1/3", 0.25], ["Cl", "12i", 0.0306, 0.3727, 0.633]], "relaxed_in": "r²SCAN+U+rVV10 (U = 1 eV on Cr)", "starting_structure": "a calculated one from the Alexandria database"}, "ground_state": {"method": "r²SCAN+U+rVV10", "program": "dft", "energy_above_hull_meV_per_atom": 12, "magnetic_order": "antiferromagnetic"}, "notes_on_the_results": {"notes": ["Every transition is moved up by 1.22 eV, which makes the least direct gap 4.09 eV, as in HSE06. That is also its band gap, to within 0.02 eV.", "The transition across r²SCAN+U+rVV10's least direct gap is forbidden or nearly so: its Kane energy 2|p|²/m is under 0.01 eV. The first transition at that point whose mean Kane energy is 1 eV or more lies 1.90 eV higher.", "The polarisations' onsets lie close together: their spread, from where one reaches 1 per μm to where all do, is 0.02 eV.", "Up to 11 eV, the mean ε₂, smoothed by 0.1 eV, has peaks of 3.9 at 6.4 eV, 3.2 at 8.0 eV and 3.5 at 9.9 eV.", "The order of its spins splits polarisations that the given structure makes alike, so the spread of the onsets is unsure, and the birefringence may owe something to that order."]}, "run_times": {"this_property": ["HSE06 single point with band energies (36 atoms, 8 k-points, bands at 5 k-points, spin-polarised): 2.4 min on 32 vCPUs (Intel Xeon).", "r²SCAN+U+rVV10 single point with independent-particle optics (36 atoms, 72 k-points, 345 bands, k·p interpolation between the k-points, spin-polarised): 8.9 min on 16 vCPUs (Intel Xeon).", "r²SCAN+U+rVV10 single point with independent-particle optics (36 atoms, 72 k-points, 1 k-point for the optics, 90 empty bands, spin-polarised): 5.2 min on 16 vCPUs (Intel Xeon).", "Together these used 5.0 vCPU-hours."]}}